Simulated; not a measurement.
{"formula": "BaZnSi", "space_group": "P-6m2", "property": "band gap", "method": {"name": "HSE06, without phonons or spin–orbit coupling", "program": "dft", "known_error": "In our tests HSE06 closed several narrow gaps, of up to 0.3 eV, and an optical one of 0.75 eV. A zero can also be false where the real crystal has a lower symmetry."}, "structure": {"cell": {"a": 4.337, "c": 4.923}, "sites": [["Ba", "1a", 0, 0, 0], ["Zn", "1d", "1/3", "2/3", 0.5], ["Si", "1f", "2/3", "1/3", 0.5]], "relaxed_in": "r²SCAN", "starting_structure": "a calculated one from the Alexandria database"}, "values": {"band_gap_eV": 0.0}, "ground_state": {"method": "r²SCAN", "program": "dft", "energy_above_hull_meV_per_atom": 0, "band_gap_eV": 0.0, "magnetic_order": "none"}, "notes_on_the_results": {"notes": ["The valence and conduction bands overlap, by at least 0.16 eV."]}, "run_times": {"this_property": ["HSE06 single point with band energies (3 atoms, 6×6×6 k-mesh, bands at 1 k-point): 10 s on 16 vCPUs (AMD EPYC)."]}}